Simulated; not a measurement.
{"formula": "Sr4ZrTi3O12", "space_group": "Pmmm", "property": "elastic stiffness", "method": {"name": "r²SCAN, from the stresses under small strains with the atoms relaxed, at 0 K", "program": "dft", "known_error": "In our tests of r²SCAN on semiconductors and insulators without moments, the bulk modulus was typically 6% from the measured one (167 crystals), and the shear modulus 4%, mostly too high (57)."}, "notes": ["The remaining notes are on the crystal's structure and ground state.", "The gap in r²SCAN is typically 20 to 30% too narrow, by our tests."], "caution": "Some of these results are doubtful; see the notes after them.", "values": {"bulk_modulus_GPa": null, "shear_modulus_GPa": null, "young_modulus_GPa": null, "poisson_ratio": null, "elastically_stable": null, "elastic_constants_GPa": null, "density_g_per_cm3": 5.16}, "structure": {"cell": {"a": 3.988, "b": 5.601, "c": 11.208}, "sites": [["Sr", "1a", 0, 0, 0], ["Sr", "1c", 0, 0, 0.5], ["Sr", "2r", 0, 0.5, 0.2606], ["Zr", "1f", 0.5, 0.5, 0], ["Ti", "1h", 0.5, 0.5, 0.5], ["Ti", "2s", 0.5, 0, 0.2549], ["O", "1e", 0, 0.5, 0], ["O", "1g", 0, 0.5, 0.5], ["O", "2q", 0, 0, 0.2584], ["O", "4v", 0.5, 0.2395, 0.1314], ["O", "4v", 0.5, 0.2527, 0.3773]], "relaxed_in": "r²SCAN", "starting_structure": "a calculated one from the Materials Project"}, "ground_state": {"method": "r²SCAN", "program": "dft", "energy_above_hull_meV_per_atom": 26, "magnetic_order": "none"}, "notes_on_the_results": {"notes": ["A strain of about 1% moves atoms by up to 0.25 Å, too far for the stresses to be taken as linear in it, so there are no reliable elastic constants. The crystal is very soft along that motion, or unstable. Atoms of the site O4, counting that element's sites in the structure's order, move furthest, one of them roughly along [011], under the strain ε₁ = +1%, ε₄ = +1.5% (x along a and y in the plane of a and b).", "A linear fit to the stresses all the same gives, in GPa, C₁₁ = 346, C₁₂ = 105, C₁₃ = 105, C₂₂ = 327, C₂₃ = 113, C₃₃ = 333, C₄₄ = 114, C₅₅ = 98.6, C₆₆ = 108 (atoms relaxed under strains of about 1%, x along a and y in the plane of a and b). Hill's mean of those gives a bulk modulus of 184 GPa and a shear modulus of 109 GPa. These numbers may be far off, and don't count as results."]}, "run_times": {"this_property": ["r²SCAN relaxation in a fixed cell for the elastic constants, 6 runs (20 atoms, 72 k-points): from 16 s (5 steps) to 25 s (9 steps) on 16 vCPUs (AMD EPYC), summing to 2.0 min."]}}